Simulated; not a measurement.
{"formula": "BaTi6O12", "space_group": "P-1", "property": "band gap", "method": {"name": "HSE06, without phonons or spin–orbit coupling", "program": "dft", "known_error": "In our tests on seven magnetic oxides of Ti or V, HSE06's gap was 0.9 to 2.2 eV wider than the measured one."}, "notes": ["Whether the gap is direct is left open, since the calculated cell is nearly 3 copies of a smaller one, whose bands it folds together.", "HSE06 can hold up moments and open a false gap in a compound that is really a metal, as many with one d electron or a mixed valence are.", "The remaining notes are on the crystal's structure and ground state.", "r²SCAN+U can choose the wrong magnetic order, or give one to a crystal that really has none.", "A U can give moments to a compound with one d electron that really has none, as it does the metal SrVO₃, and VO₂, whose ions really pair.", "With a U, an order of the d orbitals can distort a crystal far more than it really does."], "caution": "The crystal's structure or ground state is in some doubt; see the notes after the results.", "values": {"band_gap_eV": 1.29, "gap_type": null, "least_direct_gap_eV": null, "sizes_of_the_largest_moments_within_atomic_spheres_μB": {"Ti": 0.58}}, "structure": {"cell": {"a": 8.413, "b": 8.425, "c": 8.506, "alpha": 105.2, "beta": 107.41, "gamma": 115.56}, "sites": [["Ba", "2i", 0.2241, 0.2256, 0.0065], ["Ti", "2i", 0.0127, 0.5033, 0.1868], ["Ti", "2i", 0.1706, 0.9872, 0.4791], ["Ti", "2i", 0.1743, 0.3555, 0.5221], ["Ti", "2i", 0.3121, 0.8286, 0.8148], ["Ti", "2i", 0.3437, 0.8327, 0.1797], ["Ti", "2i", 0.4998, 0.6892, 0.5195], ["O", "2i", 0.127, 0.8254, 0.615], ["O", "2i", 0.1341, 0.1749, 0.6417], ["O", "2i", 0.1554, 0.8009, 0.2781], ["O", "2i", 0.1584, 0.8101, 0.9493], ["O", "2i", 0.1831, 0.5469, 0.7104], ["O", "2i", 0.1863, 0.1501, 0.3503], ["O", "2i", 0.189, 0.5467, 0.0515], ["O", "2i", 0.199, 0.4956, 0.3758], ["O", "2i", 0.4555, 0.1434, 0.6174], ["O", "2i", 0.464, 0.4985, 0.6431], ["O", "2i", 0.4857, 0.1269, 0.946], ["O", "2i", 0.4894, 0.1269, 0.2774]], "relaxed_in": "r²SCAN+U (U = 1.4 eV on Ti)", "starting_structure": "a calculated one from the Materials Project"}, "ground_state": {"method": "r²SCAN+U", "program": "dft", "energy_above_hull_meV_per_atom": 0, "band_gap_eV": 0.63, "magnetic_order": "ferromagnetic"}, "notes_on_the_results": {"notes": ["The remaining notes are on the crystal's structure and ground state.", "The crystal's relaxation began in space group I4/m with 38 atoms in the primitive cell, and didn't keep that symmetry."]}, "run_times": {"this_property": ["HSE06 single point with band energies (38 atoms, 3×3×3 k-mesh, bands at 10 k-points, spin-polarised): 5.3 min on 32 vCPUs (Intel Xeon)."]}}